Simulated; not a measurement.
{"formula": "Hf3Co4Zn", "space_group": "R-3m", "property": "plasma frequency and Fermi velocity", "method": {"name": "r²SCAN", "program": "The DFT code and BoltzTraP2 26.3.1", "known_error": "In our tests on 28 metals, its plasma frequencies missed the measured ones by 13% in the median and were mostly too high, most of all in the magnets Fe and FeSn, at 1.7 and 2.6 times the measured."}, "notes": ["BoltzTraP2 interpolated the bands from 1248 irreducible k-points. The sums over the Fermi surface are at 300 K, without spin–orbit coupling. The plasma frequency is Drude's, unscreened. All electrons are taken to have one mean free path λ, which isn't calculated. Correlations that make electrons heavier are left out.", "These are the figures of the magnetic order that is given, and can change much with that order.", "The remaining notes are on the crystal's structure and ground state.", "r²SCAN puts the magnetic metals Cr, Fe and Co too low in energy beside many of their compounds, so one that has been made can seem unstable, most of all where that element is among its competing phases.", "r²SCAN can give a metal moments that are too large, or that the real one lacks, and can choose the wrong order."], "values": {"plasma_frequency_eV": 3.57, "rms_fermi_velocity_1e5_m_per_s": 4.63, "resistivity_times_mean_free_path_1e-16_ohm_m2": 18.8, "lowest_plasma_frequency_eV": 3.56, "highest_plasma_frequency_eV": 3.58, "resistivity_times_mean_free_path_along_best_axis_1e-16_ohm_m2": 18.7, "resistivity_times_mean_free_path_along_worst_axis_1e-16_ohm_m2": 19.1, "spin_polarisation_of_current_percent": 77}, "structure": {"cell": {"a": 4.349, "c": 21.427}, "sites": [["Hf", "3a", 0, 0, 0], ["Hf", "6c", 0, 0, 0.2432], ["Co", "6c", 0, 0, 0.1225], ["Co", "6c", 0, 0, 0.3739], ["Zn", "3b", 0, 0, 0.5]], "relaxed_in": "r²SCAN", "starting_structure": "a calculated one from the Alexandria database"}, "ground_state": {"method": "r²SCAN", "program": "dft", "energy_above_hull_meV_per_atom": 6, "magnetic_order": "ferromagnetic"}, "notes_on_the_results": {"notes": ["The plasma frequency is 3.58 eV in the ab plane and 3.56 along c, with a root mean square of 3.57.", "The resistivity times λ is 18.7 × 10⁻¹⁶ Ω m² in the ab plane and 19.1 along c, with a harmonic mean of 18.8.", "The mean plasma frequency is 3.36 eV for the majority spin and 1.22 eV for the minority spin, which add in squares. In these sums the two spins have 0.27 and 0.06 states per eV and atom, with root-mean-square velocities of 4.80 and 3.74 × 10⁵ m/s. With one relaxation time, the current's spin polarisation is 77%, in favour of the majority spin."]}, "run_times": {"this_property": ["r²SCAN single point with band energies, 8 runs (8 atoms, 864 k-points, spin-polarised): from 13 s (bands at 208 k-points) to 34 s (bands at 320 k-points) on 16 vCPUs (AMD EPYC), summing to 3.4 min.", "BoltzTraP2, band interpolation and Boltzmann transport, 4 runs (8 atoms): from 5 s (7 bands, 88 irreducible k-points) to 15 s (8 bands, 1,248 irreducible k-points) on 4 vCPUs, summing to 33 s.", "Together these used 56 vCPU-minutes."]}}